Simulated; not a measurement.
{"formula": "Sr2Ca3Pt2", "space_group": "C2/m", "property": "orbital make-up of the electronic states", "method": {"name": "r²SCAN, with Löwdin's projections of the states", "program": "our DFT code", "known_error": "In our tests on 61 crystals, our DFT code and VASP agreed within 0.05 eV on a centre and 1 point on a share nine times in ten, but another choice of orbitals often changes a share by 10 to 60% of itself, and typically moves a centre by 0.1 eV, or by 0.3 for an early metal's d and 0.7 for a metal's p."}, "notes": ["Our DFT code projects the states on free atoms' orbitals, made orthogonal by Löwdin's method, and our own script averages over energy, so counts and shares are approximate.", "A shell's centre is the mean energy of the middle 80% of its filled states, over all its element's atoms, and its marks are the means around their 10% and 90% points. Its count includes its share of the bonds, so a formally empty shell has one too.", "Energies are from the Fermi level, and states are counted down to −12 eV. A shell may have gaps between its marks, so its centre is a mean and needn't be a level. Weight in a distant band can pull a mark far out, and the centre too.", "Densities of states are of both spins, and are converged to about 5%, except beside narrow peaks and in dips. Those at the Fermi level are averaged over about 0.1 eV, so beside a steep edge they take in its tail.", "The rest of the states lies in shells that aren't named, such as most elements' outer s, or in no orbital, as between the atoms. Most metals' empty p shells aren't projected on, so their neighbours' counts and shares take in part of that weight.", "The empty d shells of Sr and Ca are projected on for the shares, and not for the counts.", "The d shells of Sr and Ca are wide enough to take in part of the neighbours' states, so their weight at the Fermi level can be too high.", "These states are calculated without spin–orbit coupling, which would split Pt 5d."], "structure": {"cell": {"a": 12.849, "b": 4.217, "c": 8.879, "beta": 114.11}, "sites": [["Sr", "4i", 0.3363, 0, 0.1934], ["Ca", "2a", 0, 0, 0], ["Ca", "4i", 0.1329, 0, 0.4292], ["Pt", "4i", 0.3314, 0, 0.7788]], "relaxed_in": "r²SCAN", "starting_structure": "a calculated one from the Alexandria database"}, "values": {"filled_shells": {"Pt 5d": {"electrons_per_atom": 9.6, "centre_eV": -2.98, "lower_mark_eV": -3.3, "upper_mark_eV": -2.7}}, "states_at_the_fermi_level_per_eV_per_atom": 0.37, "mean_states_per_eV_per_atom_in_ranges_from_the_fermi_level": {"−1.5 to 0 eV": 0.46, "−0.3 to 0 eV": 0.37, "0 to 0.3 eV": 0.49, "0 to 1.5 eV": 1.0}, "shares_at_the_fermi_level_percent": {"Ca 3d": 30, "Sr 4d": 27, "Pt 5d": 5, "the rest": 37}, "states_at_the_fermi_level_per_eV_per_atom_of_its_element": {"Sr 4d": 0.36, "Ca 3d": 0.27, "Pt 5d": 0.067}}, "ground_state": {"method": "r²SCAN", "program": "our DFT code", "energy_above_hull_meV_per_atom": 37, "magnetic_order": "none"}, "notes_on_the_results": {"notes": ["Within 1.5 eV of the Fermi level the density of states, per eV and atom and averaged over about 0.1 eV, is highest (1.48) at +1.00 eV. Within 1.5 eV of the Fermi level it is lowest (0.36) at −0.05 eV."]}, "run_times": {"this_property": ["Our DFT code, r²SCAN single point with density of states, 2 runs (7 atoms, 10×10×10 k-mesh, 17×17×17 k-mesh for the density of states): 72 to 97 s each on 16 vCPUs (AMD EPYC).", "Of these, the runs added for the analysis of the shells (methods run: r²SCAN) used 19 vCPU-minutes.", "Of these, the runs added for the analysis of the Fermi level (methods run: r²SCAN) used 26 vCPU-minutes.", "A calculation may also rest on runs that weren't added for it."]}}